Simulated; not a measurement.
{"formula": "Y4Ir", "space_group": "I4/m", "property": "Mössbauer parameters", "of": {"nucleus": "193Ir"}, "method": {"name": "r²SCAN", "program": "dft", "known_error": "These runs use the DFT code's usual PAW data, as the ground state did."}, "notes": ["The hyperfine field rests on the calculated magnetic order, leaves out its orbital and dipolar parts, which can be as large, and isn't given as a value. It has hardly been tested at this nucleus, and may be several times off.", "Spin–orbit coupling is left out, which can move the gradients at and beside Ir. In our tests it moved some heavy elements' by next to nothing, and Bi's in Bi₂Se₃ by over half.", "The gradients are those of the magnetic state, whose order, uneven filling of the orbitals or slight distortion can give a site a gradient or an asymmetry that the structure's symmetry forbids."], "caution": "The crystal's structure or ground state is in some doubt; see the notes after the results.", "values": {"sites": {"Ir": {"isomer_shift_mm_per_s": 2.15, "quadrupole_splitting_mm_per_s": 0.88, "Vzz_1e21_V_per_m2": 5.69, "asymmetry": 0, "Vzz_axis": "along c", "contact_hyperfine_field_T": null}}}, "structure": {"cell": {"a": 8.895, "c": 3.57}, "sites": [["Y", "8h", 0.2458, 0.4282, 0], ["Ir", "2a", 0, 0, 0]], "relaxed_in": "r²SCAN", "starting_structure": "a calculated one from the Alexandria database"}, "ground_state": {"method": "r²SCAN", "program": "dft", "energy_above_hull_meV_per_atom": 78, "magnetic_order": "antiferromagnetic"}, "notes_on_the_results": {"notes": ["The parameters are for atoms at rest. Velocities are for the γ ray of 73 keV. The splitting has the sign of eQVzz, for the ground level's tabulated quadrupole moment Q of +751 mb (Stone, IAEA, INDC(NDS)-0833, 2021).", "At Ir the calculation gives a contact hyperfine field of zero.", "By Löwdin's projections in the DFT code, Ir's d orbitals hold 8.11 electrons, and dxy + dx²−y² − (dxz + dyz)/2 − dz² is −0.06, with z along the axis of Vzz. These counts move charge from anions to cations, so they compare only between sites with like neighbours, and to about 0.03 electron. A positive imbalance makes Vzz more positive, but uneven p orbitals, which aren't counted, often outweigh it.", "The isomer shift is against Ir metal, from the density at the nucleus by a straight line that is fitted to the measured shifts of 7 sites. So few sites make the known error itself unsure, and five of them are complex ions, which we calculated in salts of our own choice.", "The remaining notes are on the crystal's structure and ground state.", "DFT often gives a metal weak moments that the real one lacks, so this one's may not be real."]}, "run_times": {"this_property": ["r²SCAN single point with electric field gradients (10 atoms, 1,400 k-points, spin-polarised): 4.6 min on 16 vCPUs (Intel Xeon).", "r²SCAN single point with electric field gradients on a coarser k-mesh as a check (10 atoms, 650 k-points, spin-polarised): 56 s on 16 vCPUs (Intel Xeon).", "r²SCAN single point, 2 runs (10 atoms, 324 k-points, spin-polarised): 54 to 60 s each on 16 vCPUs (Intel Xeon).", "Together these used 2.0 vCPU-hours."]}}